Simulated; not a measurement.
{"formula": "LaY2Ga", "space_group": "P4/mmm", "property": "altermagnetism and spin splitting", "method": {"name": "r²SCAN", "program": "dft", "known_error": "Its classing of a given order agreed with a second analysis for all 137 antiferromagnets in our tests, so it is as sure as the calculated order and structure."}, "notes": ["The remaining notes are on the crystal's structure and ground state.", "r²SCAN can give a metal moments that are too large, or that the real one lacks, and can choose the wrong order."], "structure": {"cell": {"a": 3.682, "c": 8.541}, "sites": [["La", "1a", 0, 0, 0], ["Y", "2h", 0.5, 0.5, 0.2999], ["Ga", "1b", 0, 0, 0.5]], "relaxed_in": "r²SCAN", "starting_structure": "a calculated one from the Alexandria database"}, "values": {"is_altermagnet": false, "largest_spin_moment_within_a_sphere_μB": 0.35}, "ground_state": {"method": "r²SCAN", "program": "dft", "energy_above_hull_meV_per_atom": 73, "magnetic_order": "antiferromagnetic"}, "notes_on_the_results": {"notes": ["In the calculated order, spins are parallel out to 5.02 Å, and opposed in all of the Y–Y pairs at 5.12 Å and in none at 5.21 Å. The real crystal's pattern can be another.", "It isn't an altermagnet, since a translation takes one spin's atoms to the other's, which makes the two spins' bands the same at every k-point. None of the orders that were searched is one."]}}